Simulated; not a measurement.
{"formula": "NaBa3BiO6", "space_group": "R-3c", "property": "band gap under pressure", "method": {"name": "r²SCAN, from cells of slightly less and more volume with the shape and atoms relaxed, at 0 K", "program": "dft", "known_error": "In our tests of r²SCAN on nine mostly stiff crystals without moments, the gap's dE/d ln V was on average 1.0 eV from the measured one and its dE/dP 7 meV per GPa, though a soft crystal's error per GPa can be many times that."}, "notes": ["The slopes leave out spin–orbit coupling, which can change them.", "The remaining notes are on the crystal's structure and ground state.", "The gap in r²SCAN is typically 20 to 30% too narrow, by our tests."], "values": {"gap_slope_with_pressure_meV_per_GPa": 55.7, "gap_slope_with_log_volume_eV": -4.58, "least_direct_gap_slope_with_log_volume_eV": -4.61, "hydrostatic_bulk_modulus_GPa": 82.1}, "structure": {"cell": {"a": 10.432, "c": 12.121}, "sites": [["Na", "6a", 0, 0, 0.25], ["Ba", "18e", 0.3504, 0, 0.25], ["Bi", "6b", 0, 0, 0], ["O", "36f", 0.0214, 0.1753, 0.3972]], "relaxed_in": "r²SCAN", "starting_structure": "a calculated one from the Materials Project"}, "ground_state": {"method": "r²SCAN", "program": "dft", "energy_above_hull_meV_per_atom": 0, "band_gap_eV": 2.54, "band_gap_with_spin_orbit_eV": 2.57, "magnetic_order": "none"}, "notes_on_the_results": {"notes": ["With 2% less and more volume (steps of 0.02 in ln V), and the shape and atoms relaxed, the pressure changes by +1.72 and −1.56 GPa, which is a bulk modulus of 82.1 GPa. Each 1% of volume changes a by 0.32% and c by 0.35%.", "The r²SCAN gap changes by +93 meV when squeezed and by −90 meV when stretched, so dE/d ln V is −4.58 eV and dE/dP is 55.7 meV per GPa.", "The least direct gap changes by +94 meV when squeezed and by −91 meV when stretched, so its dE/d ln V is −4.61 eV and its dE/dP is 56.1 meV per GPa."]}, "run_times": {"this_property": ["r²SCAN relaxation in a fixed cell, 5 runs (22 atoms, 108 k-points): from 7 s (1 step) to 15 s (4 steps) on 16 vCPUs (AMD EPYC), summing to 55 s.", "r²SCAN single point with band energies, 3 runs (22 atoms, 32 k-points, bands at 24 k-points): 9 to 12 s each on 16 vCPUs (AMD EPYC), summing to 32 s.", "Together these used 23 vCPU-minutes."]}}